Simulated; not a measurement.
{"property": "capture of carriers at a defect's level", "host": "rock-salt MgO", "formula": "MgO", "space_group": "Fm-3m", "defect": "vanadium (V, which isn't a vacancy) on a site of Mg", "symbol": "V_Mg", "level": "(+3/+2)", "series": ["Capture at the levels of V_Mg in rock-salt MgO", "Capture at the (+3/+2) level of V_Mg in rock-salt MgO, alone and with a neighbouring defect", "Capture at the (+3/+2) level of defects on a site of Mg in rock-salt MgO", "Capture at the (+3/+2) level of V on a cation's site, in several hosts"], "method": "Every value is calculated by DFT, and not measured, in our plane-wave PAW DFT code. Each is under its method's name: the screened hybrid HSE06; DD-r²SCAN, which is r²SCAN with a share of 1/ε∞ = 0.333 of unscreened exact exchange; the middle-range hybrid HISS; or plain r²SCAN, whose gap is too narrow. The cell has 160 sites, on r²SCAN's lattice, with one mean-value k-point and smooth cutoffs centred on 510 eV (HSE06 and HISS) and 540 eV (DD-r²SCAN and r²SCAN). Each charge's start came from a search of many sites, shapes and spins in r²SCAN and HSE06. HSE06 relaxed those starts. To find two states that a downhill path joins, one charge's structure is then given the other charge and relaxed. Each method relaxed both states at those spins, and followed each along the line through the minima, with closed shells kept unpolarised. Lower electronic states were searched for at both minima's structures, and not at the other points. The points take a looser SCF tolerance than the default, which moved a test's energy by under 0.2 meV. Where the carrier leaves its orbital on the defect, the difference of the two curves is extended as a straight line. Levels have Kumagai and Oba's correction (Phys. Rev. B 89, 195205), and count from that method's own band edges. The ions beyond the cell are added, as a second vibration that a point charge displaces, to the relaxation energies, Huang–Rhys factors, light, barriers and cross-sections. Cross-sections follow Alkauskas, Yan and Van de Walle (Phys. Rev. B 90, 075202), on each method's anharmonic curves. All take HSE06's electron–phonon coupling with the bands within 26 meV of the edge, uncorrected for the cell's charge, and a point charge's Sommerfeld factor at HSE06's harmonic mean mass. That analysis is by our own code. There is no spin–orbit coupling, dispersion term, vibrational entropy or narrowing of the gap by vibrations.", "lab_check": {"result": "This kind missed most of the marks that were set before it was compared with measurements. Only its levels passed. The figures are HSE06's, mostly for Si, Ge and GaN, and no gate oxide or silicon nitride was checked.", "levels": "Passed in HSE06 and DD-r²SCAN, and missed in the other two. 55 of 57 were found, and missed by 0.13 eV on average (10% of the gap), and by up to 0.67. DD-r²SCAN's missed by 0.13, HISS's by 0.18 and r²SCAN's by 0.28. Differences within a host missed by 0.14 eV, which is 90% of their mean size, though those over 0.2 eV had the right sign in 93% of pairs. The only three in oxides (Ga₂O₃ and ZnO) were all about 0.4 eV too shallow (34 to 71% of their depth). HSE06's gaps of GaN and AlN are 8% too narrow, and the other hybrids' 5 to 16% too wide. Oxides' gaps may be further off.", "relaxation_energies": "Missed. 20 were too large by 0.17 eV on average (53% of the measured mean), as an offset and not a factor, and the other hybrids' were larger still. In GaN about 0.07 eV of that comes from how the measured ones are defined. Changes within a host were good to 28%, and those over 0.1 eV had the right sign in 96% of pairs. Ten phonon energies were 37% too low, largely as they leave out the ions beyond the cell.", "light": "Missed. All 16 energies were too low, by 0.45 eV on average (17%; DD-r²SCAN's missed by 12% and HISS's by 11%) and by up to 1.3 in ZnO, though changes over 0.2 eV within a host all had the right sign. Ten widths in GaN were within 11% on average, but their order was unreliable.", "cross_sections": "Missed badly. 30 of 44 got a value. The 16 that release under three times their relaxation energy were off by a median factor of 10, and by up to 10⁵. The other 14 were off by a median factor of about 6,000, and by up to 10¹⁰ or more, nearly all too low, as were all 7 at attractive centres.", "barriers": "Missed. The cross-sections' own had a value for only 11, which missed by 0.02 eV on average, or as much as their size. Of the 16 classical barriers on the curves, 8 were under 0.1 eV, and the rest were 0.12 to 2.3 eV. So a high barrier or a small cross-section here doesn't show that the real capture is slow."}, "known_error": "A random sample, of 69 levels of 25 defects, was repeated in HSE06 in a cell about twice as large, at one k-point. In gaps over 2 eV the levels moved by 0.3% of the gap on average, the relaxation energies by 1.5% of their mean and the barriers by 5% of theirs. In narrower gaps those were 1.3%, 7% and 27%, the last mostly in a few cases. Cross-sections typically moved under twofold, but at worst by over 10⁵ (in Ge). By the later, fuller set of those repeats, about one in nine distances between the minima, and one in seven Huang–Rhys factors, moved by 10% or more. Searching 26 crossings in all coordinates changed their barriers by about 20% of their mean, and lowered 5 by over 0.1 eV. In a small cell, VASP's HSE06 repeated 172 sums of the two relaxation energies to 0.3% of their mean in the wider gaps, and to 0.5% in the narrower. In one more it ended in another electronic state, and was 55% higher. A barrier that rests on an extended curve is rough. Searching 47 defects again, with three times the random moves, found a state that was over 0.1 eV lower at 5 of their 154 stable charges (3%), all in oxides.", "definitions": "Q is the mass-weighted distance along the straight line from the higher charge's minimum (x = 0) to the lower's (x = 1). A charge's relaxation energy is its energy at the other's structure above its own minimum. Its phonon energy is from the cell's curvature along Q about that minimum, and its Huang–Rhys factor counts the phonons in its relaxation. A barrier on the curves is the least classical energy at which the two states meet, with the carrier at its band's edge. Tunnelling or a crossing off the line can make a real activation energy far lower, and a repulsive centre's field adds to it. Marcus's is (released − λ)²/4λ, for the mean relaxation energy λ, where the two are within twofold. A capture is inverted if it releases more than the final charge's relaxation energy. Light's energies are vertical ones, between the level and that band's edge. They're given where they lie in the gap and both charges keep the carrier on the defect, and don't show that it glows. A width is at half height, for a Gaussian. It takes one vibration along the line for all those in the cell, and so is narrower than they would give wherever soft and stiff ones both take part. A cross-section is for direct capture by many phonons alone, into one final structure, and is the coefficient over √(3kT/m), with the density-of-states mass. It leaves out capture through excited or hydrogen-like states, other vibrations, Auger capture and light, so a real one can be far larger. The carrier is taken to be in its band, though many oxides trap holes by themselves. A host's atom between the sites, with an empty site beside it, has sometimes just swung aside by about 1 Å, with its bonds whole. A small v is a vacancy.", "notes_with_values_in_HSE06_unless_they_name_another_method": ["Some of these results are doubtful; see the notes after them."], "band_gap_eV": {"HSE06": 6.54, "DD-r²SCAN": 8.62, "HISS": 7.81, "r²SCAN": 5.69}, "level_above_valence_band_eV": {"HSE06": 0.44, "DD-r²SCAN": 0.93, "HISS": 0.45, "r²SCAN": 0.22}, "distance_between_the_minima_u½Å": {"HSE06": 1.1, "DD-r²SCAN": 1.15, "HISS": 1.12, "r²SCAN": 1.03}, "longest_move_of_an_atom_Å": {"HSE06": 0.1, "DD-r²SCAN": 0.11, "HISS": 0.1, "r²SCAN": 0.09}, "part_of_each_relaxation_energy_from_ions_beyond_the_cell_eV": 0.42, "states": [{"charge": 3, "net_spin_μB": 0, "structure_in_HSE06": "One V lies on a 6-fold site of Mg, with 6 O at 1.89 Å.", "relaxation_energy_eV": {"HSE06": 1.1, "DD-r²SCAN": 1.2, "HISS": 1.19, "r²SCAN": 0.98}, "phonon_energy_meV": {"HSE06": 71, "DD-r²SCAN": 73, "HISS": 74, "r²SCAN": 69}, "Huang_Rhys_factor": {"HSE06": 14.0, "DD-r²SCAN": 15.0, "HISS": 15.0, "r²SCAN": 13.0}}, {"charge": 2, "net_spin_μB": 1, "structure_in_HSE06": "One V lies on a 6-fold site of Mg, with 6 O at 1.89 to 1.99 Å.", "relaxation_energy_eV": {"HSE06": 1.13, "DD-r²SCAN": 1.23, "HISS": 1.23, "r²SCAN": 1.02}, "phonon_energy_meV": {"HSE06": 69, "DD-r²SCAN": 70, "HISS": 72, "r²SCAN": 68}, "Huang_Rhys_factor": {"HSE06": 15.0, "DD-r²SCAN": 16.0, "HISS": 16.0, "r²SCAN": 13.0}}], "electron_capture": {"reaction": "V_Mg(+3) + e⁻ → V_Mg(+2)", "centre": "attractive", "energy_released_eV": {"HSE06": 6.1, "DD-r²SCAN": 7.69, "HISS": 7.36, "r²SCAN": 5.47}, "barrier_rests_on_an_extended_curve_in": "HSE06, DD-r²SCAN, HISS and r²SCAN", "barrier_on_the_curves_eV": {"HSE06": "over 2.5", "DD-r²SCAN": "over 2.5", "HISS": "over 2.5", "r²SCAN": "over 2.5"}, "Marcus's_barrier_eV": {"HSE06": "over 2.5", "DD-r²SCAN": "over 2.5", "HISS": "over 2.5", "r²SCAN": "over 2.5"}, "emitted_light_eV": {"HSE06": 4.96, "DD-r²SCAN": 6.46, "HISS": 6.13, "r²SCAN": 4.46}, "its_width_at_0_K_eV": {"r²SCAN": 0.65}, "doubts_on_the_cross_section": "In HSE06 the capture releases over three times its relaxation energy, where one vibration gives far too little, and other routes usually take over. The coupling along the line is very weak, as it is where symmetry forbids it, so other vibrations, or a band just past the edge, may carry the capture. An attractive centre often captures much faster through its hydrogen-like states.", "direct_multiphonon_cross_section_at_300_K_cm²": {"HSE06": "under 1e-24", "DD-r²SCAN": "under 1e-24", "HISS": "under 1e-24", "r²SCAN": "under 1e-24"}, "in_HSE06": {"coupling_eV_per_u½Å": 0.0, "coupling_taken_at": "V_Mg(+2)", "Sommerfeld_factor_at_300_K": 30.0}}, "hole_capture": {"reaction": "V_Mg(+2) + h⁺ → V_Mg(+3)", "centre": "repulsive", "energy_released_eV": {"HSE06": 0.44, "DD-r²SCAN": 0.93, "HISS": 0.45, "r²SCAN": 0.22}, "barrier_on_the_curves_eV": {"DD-r²SCAN": 0.02}, "Marcus's_barrier_eV": {"HSE06": 0.1, "DD-r²SCAN": 0.02, "HISS": 0.12, "r²SCAN": 0.15}, "absorbed_light_that_frees_the_carrier_eV": {"HSE06": 1.58, "DD-r²SCAN": 2.16, "HISS": 1.68, "r²SCAN": 1.23}, "doubts_on_the_cross_section": "The coupling along the line is very weak, as it is where symmetry forbids it, so other vibrations, or a band just past the edge, may carry the capture. A point charge overstates the repulsion of so heavy or weakly screened a carrier.", "direct_multiphonon_cross_section_at_300_K_cm²": {"HSE06": "under 1e-24", "HISS": "under 1e-24", "r²SCAN": "under 1e-24"}, "in_HSE06": {"coupling_eV_per_u½Å": 0.0, "coupling_taken_at": "V_Mg(+2)", "Sommerfeld_factor_at_300_K": 5.8e-06}}, "agreement_between_methods": {"the_level_lies": {"in the gap's lower half": "HSE06, DD-r²SCAN, HISS and r²SCAN"}, "the_lower_barrier_on_the_curves_is": {"the hole's": "HSE06, DD-r²SCAN, HISS and r²SCAN"}, "the_electron's_capture_is": {"inverted": "HSE06, DD-r²SCAN, HISS and r²SCAN"}, "the_hole's_capture_is": {"not inverted": "HSE06, DD-r²SCAN, HISS and r²SCAN"}, "range_of_λ_among_the_hybrids_as_percent_of_its_mean": 8}, "atoms_in_HSE06": {"orbital_that_takes_the_carrier": "By Löwdin's projections at x = 0.5 and one k-point, which can make like atoms differ, it has 75% on V1 (mostly d), and 0% on the half of the atoms that is furthest from the defect.", "bonds_and_near_distances_that_change_most_Å_from_+3_to_+2": ["O5–Mg3 2.418 → 2.272", "Mg4–O6 2.417 → 2.272", "Mg2–O1 2.415 → 2.270", "Mg1–O4 2.415 → 2.270", "O5–V1 1.886 → 1.986", "O6–V1 1.886 → 1.986"], "columns": "atom | place at x = 0, in Å from the defect's middle | move to x = 1, in Å | moments at x = 0 and 1, in μB | Bader charges likewise", "nearest_atoms": ["V1 | 0.00 0.00 0.00 | 0.00 0.00 0.00 | 0.00 0.92 | 2.46 2.25", "O1 | 0.00 0.00 1.89 | 0.00 0.00 0.10 | 0.00 0.02 | -1.47 -1.58", "O2 | -1.89 0.00 0.00 | -0.01 0.00 0.00 | 0.00 -0.02 | -1.47 -1.52", "O3 | 1.89 0.00 0.00 | 0.01 0.00 0.00 | 0.00 -0.02 | -1.47 -1.52", "O4 | 0.00 0.00 -1.89 | 0.00 0.00 -0.10 | 0.00 0.02 | -1.47 -1.58", "O5 | 0.00 1.89 0.00 | 0.00 0.10 0.00 | 0.00 0.02 | -1.47 -1.58", "O6 | 0.00 -1.89 0.00 | 0.00 -0.10 0.00 | 0.00 0.02 | -1.47 -1.58", "Mg1 | 0.00 0.00 -4.30 | 0.00 0.00 0.04 | 0.00 0.00 | 1.74 1.74", "Mg2 | 0.00 0.00 4.30 | 0.00 0.00 -0.04 | 0.00 0.00 | 1.74 1.74", "Mg3 | 0.00 4.30 0.00 | 0.00 -0.04 0.00 | 0.00 0.00 | 1.74 1.74", "Mg4 | 0.00 -4.30 0.00 | 0.00 0.04 0.00 | 0.00 0.00 | 1.74 1.74"]}, "curves_in_HSE06": {"columns": "x | Q in u½Å | the cell's energy in eV above its own minimum, of V_Mg(+3) | of V_Mg(+2). Brackets mark a point that the curve leaves out, as one charge's electrons are changing their state there or before it, and a dash one that wasn't obtained.", "points": ["-1.74 | -1.91 | 2.623 | –", "-1.31 | -1.44 | 1.419 | –", "-0.88 | -0.97 | 0.616 | –", "-0.44 | -0.49 | 0.150 | (1.460)", "0.00 | 0.00 | 0.000 | (0.711)", "0.25 | 0.27 | 0.045 | 0.400", "0.50 | 0.55 | 0.175 | 0.176", "0.75 | 0.82 | 0.387 | 0.043", "1.00 | 1.10 | 0.676 | 0.000", "1.45 | 1.59 | 1.375 | 0.136", "1.94 | 2.13 | 2.401 | 0.596", "2.45 | 2.69 | (3.646) | 1.401", "2.98 | 3.27 | (4.962) | 2.607"]}, "host_crystal": {"primitive_cell_Å": ["2.1019 -2.1019 0.0000", "-2.1019 0.0000 -2.1019", "2.1019 2.1019 0.0000"], "supercell_matrix": [[1, 4, 5], [-1, -2, 3], [3, -2, -1]], "nearest_image_Å": 12.6, "means_over_directions_in_r²SCAN": {"optical_permittivity": 3.01, "static_permittivity": 9.8, "mean_longitudinal_optical_phonon_meV": 89}, "masses_of_one_band_and_valley_in_HSE06": {"electron": {"density_of_states": 0.36, "harmonic_mean": 0.36}, "hole": {"density_of_states": 2.3, "harmonic_mean": 0.86}}}, "notes_on_the_results": {"notes_with_values_in_HSE06_unless_they_name_another_method": ["In HSE06, DD-r²SCAN and HISS the carrier changes its orbital on the defect between the minima. The curves keep to one orbital, so barriers beyond that change are less sure."]}, "run_times": ["HSE06 relaxation and search for lower electronic states in our DFT code, 3 runs (160 atoms): 19 to 36 s each on one H100.", "HSE06 in our DFT code: both charges' relaxations, the points of both curves, and the searches for lower electronic states (160 atoms): 185 s on one H100.", "HSE06 relaxation of the perfect supercell, and band edges in the primitive cell, in our DFT code (160 atoms): 14 s on one H200.", "HSE06 electron–phonon couplings with the band edges in our DFT code (160 atoms): 93 s on one H100.", "DD-r²SCAN in our DFT code: both charges' relaxations, the points of both curves, and the searches for lower electronic states (160 atoms): 249 s on one H100.", "DD-r²SCAN relaxation of the perfect supercell, and band edges in the primitive cell, in our DFT code (160 atoms): 20 s on one H200.", "HISS in our DFT code: both charges' relaxations, the points of both curves, and the searches for lower electronic states (160 atoms): 246 s on one H100.", "HISS relaxation of the perfect supercell, and band edges in the primitive cell, in our DFT code (160 atoms): 35 s on one H200.", "r²SCAN in our DFT code: both charges' relaxations, the points of both curves, and the searches for lower electronic states (160 atoms): 770 s on 32 vCPUs (Intel Xeon 6975P-C).", "r²SCAN relaxation of the perfect supercell, and band edges in the primitive cell, in our DFT code (160 atoms): 13 s on 32 vCPUs (AMD EPYC)."]}